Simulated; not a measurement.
{"formula": "C32H24Cl2Cu2N4O6", "space_group": "P-1", "property": "effective masses", "method": {"name": "r²SCAN+rVV10 without spin–orbit coupling or phonons, as the bare bands' conductivity masses, averaged over each edge's carriers at 300 K", "program": "The DFT code and BoltzTraP2 26.3.1"}, "notes": ["A carrier's mass is the harmonic mean over directions.", "The distance to the next band is the least at one k-point, among the states within 0.1 eV of the edge.", "A density-of-states mass is that of one band with both spins which would hold as many carriers.", "The moments are held in their order, which a real crystal may have lost at 300 K. Another order, even of nearly the same energy, can halve or double a heavy mass.", "Values are capped at 50 mₑ. A heavier mass is only rough, and the interpolation's noise can make it far too light.", "Coordinates of k are in the reciprocal axes of the conventional cell.", "The remaining notes are on the crystal's structure and ground state.", "r²SCAN binds monovalent Cu in oxides too weakly against divalent Cu and the metal, by about 0.1 eV for each Cu atom in our test against measurement. So it makes Cu₂O unstable against CuO and Cu, though the real one is stable. r²SCAN binds monovalent Cu in halides too weakly against divalent Cu and the metal, by 0.3 to 0.5 eV for each Cu atom in our tests against measurement. So it makes the real CuCl, CuBr and CuI unstable, and halides with less Cu too stable.", "Without a U, the gap in r²SCAN+rVV10 of a compound with moments on an open d shell can be several times too narrow.", "r²SCAN+rVV10 can choose the wrong magnetic order, or give one to a crystal that really has none."], "caution": "Some of these results are doubtful; see the notes after them.", "structure": {"cell": {"a": 8.587, "b": 9.646, "c": 10.27, "alpha": 61.73, "beta": 69.23, "gamma": 77.85}, "sites": [["N", "2i", 0.1833, 0.2234, 0.2069], ["N", "2i", 0.2919, 0.3581, 0.3278], ["H", "2i", -0.0121, 0.1492, 0.1908], ["H", "2i", 0.0122, 0.3124, 0.6389], ["H", "2i", 0.1273, 0.772, 0.367], ["H", "2i", 0.1607, 0.0911, 0.9665], ["H", "2i", 0.1857, 0.6508, 1.0057], ["H", "2i", 0.2019, 0.0089, 0.6446], ["H", "2i", 0.2435, 0.469, 0.4685], ["H", "2i", 0.2501, 0.5271, 0.818], ["H", "2i", 0.2875, 0.7786, 0.1156], ["H", "2i", 0.4048, 0.1367, 0.6689], ["H", "2i", 0.468, 0.1335, 0.8647], ["H", "2i", 0.4656, 0.4482, 0.6266], ["Cu", "2i", 0.0667, 0.2831, 0.3822], ["C", "2i", 0.1205, 0.1665, 0.1424], ["C", "2i", 0.2193, 0.1325, 0.0183], ["C", "2i", 0.2633, 0.8478, 0.4738], ["C", "2i", 0.3149, 0.6821, 0.9597], ["C", "2i", 0.3329, 0.003, 0.5833], ["C", "2i", 0.3383, 0.4391, 0.381], ["C", "2i", 0.348, 0.2486, 0.1518], ["C", "2i", 0.3711, 0.7522, 0.0216], ["C", "2i", 0.3782, 0.559, 0.7793], ["C", "2i", 0.3877, 0.1554, 0.9625], ["C", "2i", 0.3856, 0.9272, 0.4868], ["C", "2i", 0.4062, 0.3217, 0.2167], ["C", "2i", 0.4255, 0.6407, 0.8405], ["C", "2i", 0.4463, 0.0751, 0.5965], ["C", "2i", 0.4575, 0.2139, 0.0306], ["C", "2i", 0.4973, 0.5171, 0.6708], ["O", "2i", 0.0045, 0.7633, 0.3937], ["O", "2i", 0.1225, 0.8268, 0.5783], ["O", "2i", 0.3039, 0.8084, 0.3658], ["Cl", "2i", 0.0557, 0.4447, 0.7298]], "relaxed_in": "r²SCAN+rVV10", "starting_structure": "a measured one from the Crystallography Open Database"}, "values": {"electron_mass_mₑ": "over 50", "electron_masses_by_direction_mₑ": {"at 4° from [10−1]": 32, "at 8° from [110]": "over 50", "at 25° from [1−11]": "over 50"}, "electron_density_of_states_mass_mₑ": 13, "effective_density_of_conduction_states_at_300_K_per_cm3": 1.1e+21, "conduction_bottom_at": "zone-boundary point k = (0.5, 0, 0)", "distance_to_the_next_conduction_band_of_its_spin_eV": 0.01, "distance_to_the_conduction_bottom_of_the_other_spin_eV": 0.56, "hole_mass_mₑ": 46, "hole_masses_by_direction_mₑ": {"at 15° from [011]": 22, "at 17° from [01−1]": "over 50", "at 19° from the normal to the bc plane": "over 50"}, "hole_density_of_states_mass_mₑ": 8.1, "effective_density_of_valence_states_at_300_K_per_cm3": 5.8e+20, "valence_top_at": "zone-boundary point k = (0.5, 0, 0)", "distance_to_the_next_valence_band_of_its_spin_eV": 0.03, "distance_to_the_valence_top_of_the_other_spin_eV": 0.18}, "ground_state": {"method": "r²SCAN+rVV10", "program": "dft", "energy_above_hull_meV_per_atom": 198, "magnetic_order": "ferromagnetic", "kind_of_order_is_decided_in_this_method": false}, "notes_on_the_results": {"notes": ["Electrons, whose edge lies at the zone-boundary point k = (0.5, 0, 0): 32.5 mₑ at 4° from [10−1], 110 at 8° from [110] and 690 at 25° from [1−11], with a harmonic mean of 73. Their density-of-states mass, that of one band with both spins which would hold as many carriers as all their valleys do, is 12.7 mₑ. At the edge's own wavevector, the next band of its spin lies 0.02 eV higher. Among the states within 0.1 eV of the edge, that vertical distance falls to about 0.01 eV. The other spin's edge lies about 0.56 eV higher.", "Holes, whose edge lies at the zone-boundary point k = (0.5, 0, 0): 21.8 mₑ at 15° from [011], 71 at 17° from [01−1] and 200 at 19° from the normal to the bc plane, with a harmonic mean of 46.1. Their density-of-states mass, that of one band with both spins which would hold as many carriers as all their valleys do, is 8.11 mₑ. At the edge's own wavevector, the next band of its spin lies 0.11 eV lower. Among the states within 0.1 eV of the edge, that vertical distance falls to about 0.03 eV. The other spin's edge lies about 0.18 eV lower.", "HSE06 puts the conduction bottom at zone-boundary point k = (0, 0.5, 0.5), so the electrons' masses may differ from these.", "HSE06 puts the valence top at zone-boundary point k = (0, 0.5, 0), so the holes' masses may differ from these.", "The gap of these bands, 1.66 eV, is well under HSE06's, 3.56, but HSE06 can overstate the gaps of such compounds, so either may be the nearer.", "The remaining notes are on the crystal's structure and ground state.", "Its volume ends 5% smaller than in the measured structure from which it began. The calculation leaves out thermal and zero-point expansion.", "The magnetic order is undecided, since the lowest states are too close to rank with confidence.", "The gap depends on the order: in r²SCAN+rVV10 and on the same k-points, another state, with opposed spins and no net moment, has a gap that is 0.05 eV wider."], "on_the_method": {"known_error": "We have no test on magnets or on crystals of molecules or on bands as narrow as its electrons' and holes', whose masses depend strongly on the functional, and whose real carriers often hop as small polarons."}}, "run_times": {"this_property": ["r²SCAN+rVV10 single point with band energies, 5 runs (70 atoms, 60 k-points, spin-polarised): from 2.0 min (bands at 1 k-point) to 6.7 min (bands at 320 k-points) on 16 vCPUs (Intel Xeon), summing to 20 min.", "BoltzTraP2, band interpolation and Boltzmann transport (70 atoms, 7 bands, 76 irreducible k-points): 3 s on 4 vCPUs (AMD EPYC).", "Together these used 5.3 vCPU-hours."]}}